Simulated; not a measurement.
{"formula": "Sr2Pd3AuAl4", "space_group": "P-4m2", "property": "relaxed structure and formation energy", "method": {"name": "r²SCAN", "program": "dft", "known_error": "On alloys and other crystals with few anions or none in our tests, it missed measured formation enthalpies by 0.05 eV per atom and volumes by 1.5% on average. Its competing phases and elements may have used any of our builds. Put on one zero, their energies agreed within 0.13 meV per atom in nine of ten, but about one magnetic run in fifty ended in another state."}, "notes": ["A learned potential took the relaxation's first steps, and DFT finished it. No distortion of lower symmetry was looked for, except any that an order of spins or orbitals brings, so the crystal may be unstable against one.", "The values with spin–orbit coupling rest on a further run, with no atom moved. All the others leave it out.", "The hull is built from a list of measured and predicted phases of these elements, in the same method. Most of those were relaxed by a learned potential and then loosely by DFT, which in a few left the potential's cell as it was.", "In our tests the cohesive energies of 22 transition metals missed by 0.4 eV per atom on average, and a compound carries its elements' errors in proportion.", "The states at the Fermi level are averaged over about 0.1 eV.", "A label such as Pd1 counts that element's sites, in the structure's order.", "Our list of phases has no other structure of this formula, so none was compared."], "values": {"formation_energy_eV_per_atom": -0.734, "energy_above_hull_meV_per_atom": 66, "cohesive_energy_eV_per_atom": 4.1, "band_gap_eV": 0.0, "states_at_fermi_level_per_eV_per_atom": 0.51, "unenhanced_sommerfeld_coefficient_mJ_per_K2_per_mol_of_atoms": 1.2, "density_g_per_cm3": 6.51, "volume_Å3_per_atom": 20.4, "magnetic_order": "none", "formation_energy_with_spin_orbit_eV_per_atom": -0.739, "band_gap_with_spin_orbit_eV": 0.0, "states_at_fermi_level_with_spin_orbit_per_eV_per_atom": 0.51, "dimensions_of_bonding": 3, "is_polar": false, "nearest_neighbours_Å": {"Pd–Al": 2.56, "Au–Al": 2.57, "Sr–Pd": 3.36}, "neighbours": {"Sr": "6 Pd (2 at 3.36 and 4 at 3.43 Å), 2 Au at 3.36 Å and 8 Al at 3.41 Å", "Pd1": "4 Al at 2.57 Å, 4 Au at 3.17 Å and 4 Sr at 3.36 Å [distorted cuboctahedron]", "Pd2": "5 Al (1 at 2.56 and 4 at 2.57 Å) and 4 Sr at 3.43 Å", "Au": "4 Al at 2.57 Å, 4 Pd at 3.17 Å and 4 Sr at 3.36 Å [distorted cuboctahedron]", "Al1 and Al2": "4 Pd at 2.57 Å, 4 Al at 3.17 Å and 4 Sr at 3.41 Å", "Al3": "3 Pd (1 at 2.56 and 2 at 2.57 Å), 2 Au at 2.57 Å and 4 Sr at 3.41 Å"}, "lowest_mixture_of_other_formulas": [{"formula": "PdAl", "space_group": "P2_13", "share_of_atoms": 0.4, "formation_energy_eV_per_atom": -0.926, "structure_is_from": "the Materials Project"}, {"formula": "SrPdAl2", "space_group": "Cmcm", "share_of_atoms": 0.4, "formation_energy_eV_per_atom": -0.665, "structure_is_by_analogy": true}, {"formula": "SrAu", "space_group": "P2_1/m", "share_of_atoms": 0.2, "formation_energy_eV_per_atom": -0.822, "structure_is_from": "the Materials Project"}], "energy_above_that_mixture_meV_per_atom": 66}, "structure": {"cell": {"a": 4.484, "c": 10.145}, "sites": [["Sr", "2g", 0, 0.5, 0.2463], ["Pd", "1a", 0, 0, 0], ["Pd", "2g", 0, 0.5, 0.6248], ["Au", "1b", 0.5, 0.5, 0], ["Al", "1c", 0.5, 0.5, 0.5], ["Al", "1d", 0, 0, 0.5], ["Al", "2g", 0, 0.5, 0.8771]], "relaxed_in": "r²SCAN", "before_relaxation": {"source": "a calculated one from the Alexandria database", "space_group": "P-4m2", "cell": {"a": 4.529, "c": 10.137}, "sites": [["Sr", "2g", 0, 0.5, 0.2463], ["Pd", "1a", 0, 0, 0], ["Pd", "2g", 0, 0.5, 0.6236], ["Au", "1b", 0.5, 0.5, 0], ["Al", "1c", 0.5, 0.5, 0.5], ["Al", "1d", 0, 0, 0.5], ["Al", "2g", 0, 0.5, 0.876]]}}, "notes_on_the_results": {"notes": ["The formation energy is relative to fcc Sr (ferromagnetic in r²SCAN, unlike the real metal; the moments lower that metal by about 8 meV per Sr atom), fcc Pd (ferromagnetic in r²SCAN, unlike the real metal; the moments lower that metal by about 10 meV per Pd atom), fcc Au and fcc Al.", "No lower state came from starting with parallel or opposed spins."]}, "run_times": {"relaxation_and_ground_state": ["The learned potential PET-MAD, first guess at the structure, which DFT may not use (10 atoms): 12 s on 4 vCPUs (AMD EPYC).", "r²SCAN single point, 12 runs (10 atoms): from 11 s (192 k-points, light settings) to 32 s (192 k-points, spin-polarised, light settings) on 4 vCPUs (AMD EPYC), summing to 3.9 min.", "r²SCAN single point, 2 runs (20 atoms, spin-polarised, light settings): 10 s (98 k-points) and 31 s (128 k-points) on 16 vCPUs (AMD EPYC).", "r²SCAN relaxation (10 atoms, 196 k-points, 5 steps): 12 s on 16 vCPUs (AMD EPYC).", "r²SCAN single point with band energies (10 atoms, 216 k-points, bands at 115 k-points): 16 s on 16 vCPUs (AMD EPYC).", "r²SCAN single point with density of states (10 atoms, 147 k-points, 1,176-point k-mesh for the density of states): 10 s on 16 vCPUs (AMD EPYC).", "r²SCAN+SOC single point with density of states (10 atoms, 147 k-points, 1,176-point k-mesh for the density of states): 37 s on 16 vCPUs (AMD EPYC).", "Together these used 47 vCPU-minutes."]}}